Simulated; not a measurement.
{"formula": "MnSc2Se4", "space_group": "Fd-3m", "property": "Bader charges", "method": {"name": "r²SCAN, with Bader's analysis of the density", "program": "our DFT code", "known_error": "In our tests on over 100 crystals, our DFT code's and VASP's mean charges of an element differed by 0.01 e in the median, and by about 0.3 e at most, in perchlorates, where our DFT code's match a calculation with all the electrons."}, "notes": ["A Bader charge is not an oxidation state: in a salt it's usually smaller, and in an alloy it also counts how the atoms share the space.", "Our own script averages the atoms' charges, and gives any maximum of the density on a bond between two like atoms of a non-metal or metalloid to those atoms.", "The remaining notes are on the crystal's structure and ground state.", "r²SCAN can choose the wrong magnetic order, or give one to a crystal that really has none."], "caution": "The crystal's structure or ground state is in some doubt; see the notes after the results.", "structure": {"origin_choice": 2, "cell": {"a": 11.119}, "sites": [["Mn", "8a", 0.125, 0.125, 0.125], ["Sc", "16d", 0.5, 0.5, 0.5], ["Se", "32e", 0.2564, 0.2564, 0.2564]], "relaxed_in": "r²SCAN", "starting_structure": "a calculated one from the Materials Project"}, "values": {"mean_charges_e": {"Mn": 1.18, "Sc": 1.82, "Se": -1.21}, "mean_basin_volumes_Å3": {"Mn": 15.6, "Sc": 10.8, "Se": 33.7}}, "ground_state": {"method": "r²SCAN", "program": "our DFT code", "energy_above_hull_meV_per_atom": 0, "magnetic_order": "antiferromagnetic"}, "notes_on_the_results": {"notes": ["The remaining notes are on the crystal's structure and ground state.", "Without a U, the gap in r²SCAN of a compound with moments on an open d shell can be several times too narrow."]}, "run_times": {"this_property": ["Our DFT code, r²SCAN single point with Bader charges (28 atoms, 64 k-points, spin-polarised): 53 s on 16 vCPUs (AMD EPYC)."]}}